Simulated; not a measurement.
{"formula": "Y2AuGa3", "space_group": "Fmmm", "property": "orbital make-up of the electronic states", "method": {"name": "r²SCAN, with Löwdin's projections of the states", "program": "our DFT code", "known_error": "In our tests on 61 crystals, our DFT code and VASP agreed within 0.05 eV on a centre and 1 point on a share nine times in ten, but another choice of orbitals often changes a share by 10 to 60% of itself, and typically moves a centre by 0.1 eV, or by 0.3 for an early metal's d and 0.7 for a metal's p."}, "notes": ["Our DFT code projects the states on free atoms' orbitals, made orthogonal by Löwdin's method, and our own script averages over energy, so counts and shares are approximate.", "A shell's centre is the mean energy of the middle 80% of its filled states, over all its element's atoms, and its marks are the means around their 10% and 90% points. Its count includes its share of the bonds, so a formally empty shell has one too.", "Energies are from the Fermi level, and states are counted down to −12 eV, or −17 for Y 4d, Ga 4s and Ga 4p. A shell may have gaps between its marks, so its centre is a mean and needn't be a level. Weight in a distant band can pull a mark far out, and the centre too.", "Densities of states are of both spins, and are converged to about 5%, except beside narrow peaks and in dips. Those at the Fermi level are averaged over about 0.1 eV, so beside a steep edge they take in its tail.", "The rest of the states lies in shells that aren't named, such as most elements' outer s, or in no orbital, as between the atoms. Most metals' empty p shells aren't projected on, so their neighbours' counts and shares take in part of that weight.", "The d shell of Y is wide enough to take in part of the neighbours' states, so its weight in the filled states and at the Fermi level can be too high.", "These states are calculated without spin–orbit coupling, which would split Au 5d."], "structure": {"cell": {"a": 7.566, "b": 8.719, "c": 15.135}, "sites": [["Y", "8f", 0.25, 0.25, 0.25], ["Y", "8g", 0.2427, 0, 0], ["Au", "8i", 0, 0, 0.1686], ["Ga", "8i", 0, 0, 0.337], ["Ga", "16m", 0, 0.2463, 0.4178]], "relaxed_in": "r²SCAN", "starting_structure": "a calculated one from the Alexandria database"}, "values": {"filled_shells": {"Y 4d": {"electrons_per_atom": 2.0, "centre_eV": -2.48, "lower_mark_eV": -7.0, "upper_mark_eV": -0.3}, "Au 5d": {"electrons_per_atom": 9.5, "centre_eV": -5.31, "lower_mark_eV": -6.2, "upper_mark_eV": -4.3}, "Ga 4s": {"electrons_per_atom": 1.1, "centre_eV": -7.07, "lower_mark_eV": -9.2, "upper_mark_eV": -2.9}, "Ga 4p": {"electrons_per_atom": 2.4, "centre_eV": -2.86, "lower_mark_eV": -7.0, "upper_mark_eV": -0.7}}, "states_at_the_fermi_level_per_eV_per_atom": 0.44, "mean_states_per_eV_per_atom_in_ranges_from_the_fermi_level": {"−1.5 to 0 eV": 0.51, "−0.3 to 0 eV": 0.44, "0 to 0.3 eV": 0.47, "0 to 1.5 eV": 0.43}, "shares_at_the_fermi_level_percent": {"Y 4d": 58, "Ga 4p": 32, "Au 5d": 4, "Ga 4s": 1, "the rest": 6}, "states_at_the_fermi_level_per_eV_per_atom_of_its_element": {"Y 4d": 0.76, "Au 5d": 0.098, "Ga 4s": 0.009, "Ga 4p": 0.28}}, "ground_state": {"method": "r²SCAN", "program": "our DFT code", "energy_above_hull_meV_per_atom": 29, "magnetic_order": "none"}, "notes_on_the_results": {"notes": ["Within 1.5 eV of the Fermi level the density of states, per eV and atom and averaged over about 0.1 eV, is highest (0.63) at −0.95 eV. It stays above half of that from −2.78 to +1.03 eV, which reaches beyond those 1.5 eV. Within 1.5 eV of the Fermi level it is lowest (0.22) at the upper end of that range."]}, "run_times": {"this_property": ["Our DFT code, r²SCAN single point with density of states (12 atoms, 7×7×7 k-mesh, 12×12×12 k-mesh for the density of states): 44 s on 16 vCPUs (Intel Xeon)."]}}